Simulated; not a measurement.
{"material": "amorphous As₃₂Ge₂₄Te₄₄", "nominal_atomic_percent": {"As": 32.0, "Ge": 24.0, "Te": 44.0}, "how_its_cells_were_made": "A learned potential (a NEP) cooled 6 melts of about 100 atoms (starting temperature 1200 K) at 0.7 K/ps, under 0.3 GPa, and another, PET-MAD, annealed them. VASP, in r²SCAN+rVV10 without spin, then relaxed each glass's atoms and volume at 0 K. The melts were cooled under a load, which was chosen to bring six trial glasses near their measured densities. So fast a quench leaves more disorder than a real glass has, and the composition may really crystallise or unmix.", "cells": 6, "density": {"method": "The volume that VASP's r²SCAN+rVV10 gave after the learned potential's quench.", "known_error": "It was about 4% under the measured density in 32 chalcogenide glasses and films.", "g_per_cm3": 5.25}, "thermal_conductivity": {"method": "Calculated by the harmonic theory of Allen and Feldman, in r²SCAN+rVV10 without spin, by our plane-wave PAW DFT code. That relaxed each cell's atoms again at its volume, to 0.003 eV/Å, and found its force constants by perturbation theory, at 300 eV and Γ. They were interpolated to 4×4×4 wavevectors, with the long-ranged forces of the Born charges. Those forces are left out in cells 1, 3, 4 and 5, where the filled and empty levels at that k-point, which may be a defect's, lie within 0.5 eV, and the levels there are smeared by 0.05 eV. A mode's diffusivity sums its couplings to the others by the heat flux, and we gave that sum's delta function a Gaussian's standard deviation of 0.34 to 0.36 meV, which is four spacings of the lower half of the modes. The modes have Bose–Einstein statistics, and the structure is frozen at every temperature. Anharmonicity, the long free paths of sound waves, any electrons' heat and a film's interfaces are left out.", "known_error": "It usually reads low, and it failed its check on changes. For about 35 chalcogenide glasses and films at room temperature, it gave a median of about 0.75 of the measured value, and 0.6 to 1.15 for eight in ten. Most bulk selenides read about 0.7, as did Ge₂Sb₂Te₅, the best-measured film, while one laboratory's films and two Te-rich glasses mostly read high. It followed the changes among bulk Ge–Ga–Se glasses, but among like tellurides it did worse than assuming none. Other temperatures are unchecked, and many such glasses soften or crystallise below 600 K.", "numerical_tests": "In tests on about ten chalcogenide cells, another k-point moved the value at 300 K by up to 4%, and the recommended 500 eV by about 1% at most. Leaving out the Born charges' forces lowered it by 2 to 6%. VASP's force constants, with our own sum, gave 7% more in one cell. Twice the atoms moved GeSe₂'s by −1 ± 3%.", "cautions": ["Some of these results are doubtful; see the notes after them."], "at_300_k_w_per_m_k": 0.14, "its_standard_error_over_the_cells": 0.006, "by_cell_at_300_k_w_per_m_k": {"1": 0.117, "2": 0.147, "3": 0.14, "4": 0.159, "5": 0.145, "6": 0.133}, "thermal_diffusivity_at_300_k_mm2_per_s": 0.109, "by_temperature_w_per_m_k": {"100 K": 0.13, "150 K": 0.136, "200 K": 0.138, "250 K": 0.139, "300 K": 0.14, "400 K": 0.141, "500 K": 0.141, "600 K": 0.141}, "notes_on_the_results": {"cautions": ["In cell 4, some interpolated modes away from Γ are imaginary, and are left out."]}}, "minimum_thermal_conductivity": {"method": "Cahill and Pohl's formula, for comparison, with the speeds of sound from Voigt's averages of VASP's r²SCAN+rVV10 elastic constants. For those a learned potential proposed how the ions follow a strain.", "known_error": "It reads high. For about 35 chalcogenides, the value at 300 K was a median 1.3 times the measured one, and 1.1 to 2.1 for eight in ten. Such cells' Young's moduli average about 14% under the measured ones, so the speeds are probably a little low.", "longitudinal_and_transverse_speeds_km_per_s": [2.44, 1.35], "at_300_k_w_per_m_k": 0.29, "at_high_temperature_w_per_m_k": 0.29}, "thermodynamics": {"method": "Our harmonic sums over the same r²SCAN+rVV10 modes of our DFT code, at constant volume.", "known_error": "They weren't checked against measurements. They leave out anharmonicity, expansion, the glass transition and the configurational entropy.", "heat_capacity_j_per_g_k": {"100 K": 0.19, "150 K": 0.221, "200 K": 0.235, "250 K": 0.242, "300 K": 0.246, "400 K": 0.25, "500 K": 0.252, "600 K": 0.253}, "vibrational_entropy_at_300_k_j_per_k_and_mole_of_atoms": 43.7, "zero_point_energy_mev_per_atom": 23.3}, "vibrations": {"method": "Our sums over the same harmonic r²SCAN+rVV10 modes and Allen–Feldman diffusivities of our DFT code, with the cells pooled. A participation ratio is 1 where all atoms share a mode's energy equally.", "known_error": "They weren't checked against measurements. In four cells of various glasses, VASP's wavenumbers agreed within about 5 cm⁻¹ (root mean square). So small a cell describes the lowest band poorly, and overstates a localised mode's participation ratio.", "columns": ["per cent of the modes", "their mean diffusivity in mm²/s", "per cent of the conductivity at 300 K", "their mean participation ratio at Γ", "per cent of the infrared intensity at Γ, by the Born charges of cells 2 and 6"], "by_wavenumber_per_cm": {"0 to 20": [2.3, 0.53, 11.4, 0.31, 0.5], "20 to 40": [9.3, 0.294, 26.1, 0.41, 3.1], "40 to 60": [13.2, 0.196, 24.7, 0.42, 4.9], "60 to 80": [12.9, 0.14, 17.2, 0.43, 6.7], "80 to 100": [10.1, 0.099, 9.5, 0.39, 6.4], "100 to 120": [5.6, 0.054, 2.8, 0.26, 5.1], "120 to 140": [5.4, 0.03, 1.5, 0.16, 13.5], "140 to 160": [4.9, 0.022, 1.0, 0.13, 9.5], "160 to 180": [5.6, 0.019, 1.0, 0.11, 12.9], "180 to 200": [7.8, 0.021, 1.5, 0.13, 8.0], "200 to 220": [8.5, 0.021, 1.6, 0.14, 13.2], "220 to 240": [7.8, 0.019, 1.3, 0.13, 10.6], "240 to 260": [5.0, 0.01, 0.4, 0.08, 4.6], "260 to 280": [1.6, 0.005, 0.1, 0.04, 1.0], "280 to 300": [0.1, 0.0, 0.0, 0.03, 0.0]}}, "run_times": ["r²SCAN+rVV10 relaxation, perturbation theory and Allen–Feldman sums in our DFT code, 4 runs (100 atoms): 907 to 1,271 s each on 16 vCPUs (AMD EPYC, Intel Xeon).", "r²SCAN+rVV10 relaxation, perturbation theory with a field and Allen–Feldman sums in our DFT code, 2 runs (100 atoms): 1,087 to 1,342 s each on 16 vCPUs (AMD EPYC)."]}